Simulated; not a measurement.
{"formula": "C4H7NO4", "space_group": "P2_1", "property": "effective masses", "method": {"name": "r²SCAN+rVV10 without spin–orbit coupling or phonons, as the bare bands' conductivity masses, averaged over each edge's carriers at 300 K", "program": "The DFT code and BoltzTraP2 26.3.1", "known_error": "We have no test on crystals of molecules or on bands as narrow as its electrons', whose masses depend strongly on the functional, and whose real carriers often hop as small polarons."}, "notes": ["A carrier's mass is the harmonic mean over directions.", "The distance to the next band is the least at one k-point, among the states within 0.1 eV of the edge.", "Coordinates of k are in the reciprocal axes of the conventional cell.", "The remaining notes are on the crystal's structure and ground state.", "In a crystal of molecules, the gap in r²SCAN+rVV10 was typically 35 to 45% narrower than by G₀W₀ in our tests."], "values": {"electron_mass_mₑ": 3.9, "electron_masses_by_direction_mₑ": {"at 18° from c": 2.9, "along b": 3.0, "at 18° from the normal to the bc plane": 10}, "electron_density_of_states_mass_mₑ": 5.8, "effective_density_of_conduction_states_at_300_K_per_cm3": 3.5e+20, "conduction_bottom_at": "near k = (0.29, 0, 0.08)", "distance_to_the_next_conduction_band_eV": 0.24, "hole_mass_mₑ": 2.2, "hole_masses_by_direction_mₑ": {"at 8° from [10−1]": 0.9, "along b": 5.4, "at 22° from the normal to the bc plane": 12}, "hole_density_of_states_mass_mₑ": 3.4, "effective_density_of_valence_states_at_300_K_per_cm3": 1.6e+20, "valence_top_at": "zone-boundary point k = (0, 0, 0.5)", "distance_to_the_next_valence_band_eV": 0.09}, "structure": {"cell": {"a": 5.058, "b": 6.781, "c": 7.541, "beta": 101.73}, "sites": [["C", "2a", 0.0626, 0, 0.4773], ["C", "2a", 0.1338, 0.038, 0.2922], ["C", "2a", 0.2212, 0.8432, 0.2203], ["C", "2a", 0.3043, 0.8626, 0.0403], ["H", "2a", 0.042, 0.5963, 0.8005], ["H", "2a", 0.0476, 0.7441, 0.201], ["H", "2a", 0.1827, 0.9579, 0.7924], ["H", "2a", 0.3065, 0.3091, 0.3813], ["H", "2a", 0.3884, 0.7771, 0.3154], ["H", "2a", 0.3862, 0.2357, 0.1869], ["H", "2a", 0.467, 0.6246, 0.6189], ["O", "2a", 0.1164, 0.9392, 0.9129], ["O", "2a", 0.1823, 0.477, 0.5189], ["O", "2a", 0.2574, 0.9876, 0.6104], ["O", "2a", 0.4741, 0.308, 0.9824], ["N", "2a", 0.3541, 0.186, 0.3113]], "relaxed_in": "r²SCAN+rVV10", "starting_structure": "a measured one from the Crystallography Open Database"}, "ground_state": {"method": "r²SCAN+rVV10", "program": "dft", "energy_above_hull_meV_per_atom": 109, "magnetic_order": "none"}, "run_times": {"this_property": ["r²SCAN+rVV10 single point with band energies, 5 runs (32 atoms, 36 k-points): from 12 s (bands at 65 k-points) to 34 s (bands at 320 k-points) on 16 vCPUs (AMD EPYC), summing to 2.0 min.", "r²SCAN+rVV10 single point with band energies (32 atoms, 36 k-points, bands at 1 k-point): 13 s on 4 vCPUs (AMD EPYC).", "BoltzTraP2, band interpolation and Boltzmann transport (32 atoms, 6 bands, 560 irreducible k-points): 7 s on 4 vCPUs (AMD EPYC).", "Together these used 33 vCPU-minutes."]}}